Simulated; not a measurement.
{"formula": "ZrNiSn", "space_group": "F-43m", "property": "relaxed structure and ground state", "method": {"name": "vdW-DF-cx", "program": "VASP 6.6.1", "in_general": "The crystal is relaxed with density functional theory in VASP, a plane-wave PAW code, using vdW-DF-cx, a nonlocal van der Waals functional, with spin. DFT starts from a learned potential's guess (PET-MAD or PET-OMat) where that lies near the starting structure, and from the starting structure too where the guess goes far. A few collinear magnetic orders are tried wherever a moment survives, and the relaxation keeps the starting symmetry unless such an order lowers it. All this is at 0 K, for perfectly ordered crystals, without zero-point energy, spin–orbit coupling or a Hubbard U. VASP gives the energies, forces and stresses, and our own optimiser moves the atoms and the cell, with the stress corrected for the finite cutoff."}, "values": {"volume_Å3_per_atom": 18.73, "density_g_per_cm3": 7.94, "formation_energy_eV_per_atom": -0.73, "band_gap_eV": 0.51, "least_direct_gap_eV": 0.89, "magnetic_order": "none"}, "structure": {"cell": {"a": 6.08}, "sites": [["Zr", "4a", 0, 0, 0], ["Ni", "4c", 0.25, 0.25, 0.25], ["Sn", "4b", 0.5, 0.5, 0.5]], "relaxed_in": "vdW-DF-cx", "starting_structure": "a calculated one from the Materials Project", "before_relaxation": {"space_group": "F-43m", "cell": {"a": 6.115}, "sites": [["Zr", "4a", 0, 0, 0], ["Ni", "4c", 0.25, 0.25, 0.25], ["Sn", "4b", 0.5, 0.5, 0.5]]}}, "notes_on_the_results": {"notes": ["Relaxed ZrNiSn: space group F-43m, 3 atoms in the primitive cell, 18.73 Å³ per atom, 7.94 g/cm³", "Neighbours: Zr has 4 Ni at 2.63 Å and 6 Sn at 3.04 Å. Ni has 4 Sn at 2.63 Å and 4 Zr at 2.63 Å. Sn has 4 Ni at 2.63 Å and 6 Zr at 3.04 Å.", "Formation energy: −0.730 eV per atom, from hcp Zr (space group P6_3/mmc), ferromagnetic fcc Ni (space group Fm-3m) and white Sn (space group I4_1/amd; vdW-DF-cx puts this form 56 meV per atom lower than grey Sn).", "Magnetism: no moments survive from a start with parallel spins.", "Band gap (vdW-DF-cx): 0.51 eV, indirect, from Γ to X. The least direct gap is 0.89 eV, at X."]}, "run_times": {"this_calculation": ["VASP, vdW-DF-cx single point, 3 runs (3 atoms): from 17 s (7×7×7 k-mesh) to 31 s (8×8×8 k-mesh) on 16 vCPUs, summing to 74 s.", "The learned potential PET-OMat, finite-difference Hessian to precondition DFT's relaxation (3 atoms): 8 s on 4 vCPUs (Intel Xeon).", "VASP, vdW-DF-cx relaxation (3 atoms, 6×6×6 k-mesh, 3 steps): 56 s on 16 vCPUs (AMD EPYC).", "VASP, vdW-DF-cx single point with band energies (3 atoms, 7×7×7 k-mesh, bands at 90 k-points): 40 s on 16 vCPUs (Intel Xeon).", "Together these used 46 vCPU-minutes."]}}